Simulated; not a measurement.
{"formula": "B4C", "space_group": "R-3m", "property": "the gap's shift by zero-point motion and by warming, and its slope", "method": {"name": "the gap with temperature, starting from the crystal as relaxed in r²SCAN", "program": "VASP 6.6.1; our DFT code; the learned potential PET-OMAD; the learned potential PET-MAD", "settings": {"functional": "r2SCAN"}, "run_in": "r²SCAN", "by_quantity": ["band gap: r²SCAN's gap plus its shift to 300 K, by r²SCAN's harmonic phonons, and in part a learned potential's expansion of a structure that it relaxed and DFT didn't", "slope of the gap with temperature, zero-point shift of the gap: r²SCAN's harmonic phonons, and in part a learned potential's expansion of a structure that it relaxed and DFT didn't"], "in_general": "Second-order perturbation theory (Allen, Heine and Cardona, non-adiabatic) shifts the ground state's band edges by PBEsol's or r²SCAN's harmonic phonons, corrected for long polar waves. Thermal expansion comes from a learned potential, which relaxes the crystal itself, and its effect from the ground state's method. Anharmonicity, spin–orbit coupling and excitons are omitted. PBE's zero-point shifts mostly lie within 25% of measured ones (Miglio and others, 2020), and slopes are usually too gentle. A run that names no functional takes r²SCAN where the tool allows that for the crystal, and otherwise PBEsol. In our tests on 15 crystals, r²SCAN's zero-point shifts were 40% over measured ones at the median. PBEsol's shifts are ABINIT's or Quantum ESPRESSO 7.5's, with our own pseudopotentials. r²SCAN's are VASP's, from displaced supercells. Our scripts join the sums and work out α, the expansion, supercells' force constants and, outside ABINIT, the longest waves.", "caveats": ["This is the ideal B₁₂(CCC) structure that was first published. Real boron carbide has mostly B₁₁C icosahedra and C–B–C chains, and a model of that is calculated apart."]}, "structure": {"cell": {"a": 5.632, "c": 12.076}, "sites": [["B", "18h", 0.1079, 0.8921, 0.3861], ["B", "18h", 0.166, 0.834, 0.1404], ["C", "3a", 0, 0, 0], ["C", "6c", 0, 0, 0.1098]], "relaxed_in": "r²SCAN", "starting_structure": "a calculated one from the Materials Project"}, "values": {"zero-point_shift_of_the_gap_with_r²SCAN's_phonons_in_meV": -244, "shift_of_the_gap_at_300_K_from_the_static_crystal's_with_r²SCAN's_phonons_in_meV": -262, "change_of_the_gap_with_temperature_near_300_K_with_r²SCAN's_phonons_in_meV/K": -0.166, "change_of_the_gap_with_temperature_near_300_K_at_a_fixed_lattice_with_r²SCAN's_phonons_in_meV/K": -0.169, "zero-point_shift_of_the_gap_at_a_fixed_lattice_with_r²SCAN's_phonons_in_meV": -248, "shift_of_the_gap_at_300_K_at_a_fixed_lattice_with_r²SCAN's_phonons_in_meV": -266, "band_gap_at_300_K_with_r²SCAN's_phonons_in_eV": 1.52, "Fröhlich_coupling_α_of_the_more_strongly_coupled_carrier_with_r²SCAN's_phonons": 0.1}, "notes_on_the_results": {"notes": ["The gap with temperature, by the non-adiabatic theory of Allen, Heine and Cardona in VASP, with r²SCAN's electrons and harmonic phonons in the ground state's own cell. Between the ground state's band edges this calculation has a gap of 1.80 eV.", "At a fixed lattice, zero-point motion moves the valence edge (at a point near k = (0.33, 0, 0.29)) by +162 meV and the conduction edge (at a point near k = (0.54, 0, 0.17)) by −86, and so the gap by −248. At 300 K these are +172, −94 and −266 meV.", "For comparison, the long-range field of polar phonons alone would bind a hole by 16 meV (α = 0.13, with ⟨√m⟩² = 0.99 electron masses), and an electron by 18 meV (α = 0.15, with ⟨√m⟩² = 1.1 electron masses). That is Fröhlich's αħω, with ε∞ = 7.8, ε₀ = 8.7 and a mean polar phonon of 123 meV. The Born charges and ε∞ are by perturbation theory in our DFT code, with r²SCAN.", "The phonons' mean energy is 93 meV. The atoms' root mean square displacements along one axis at 0 and 300 K are, in pm: B 4.9 and 5.5; C 4.8 and 5.6.", "The thermal expansion is by the quasi-harmonic approximation to first order, in the learned potential PET-OMAD, on a structure that the potential relaxed and DFT didn't. Put on the ground state's own cell, it changes the volume by +1.40% at 0 K and +1.48% at 300 K, by which temperature it has changed a by +0.44% and c by +0.59%. In r²SCAN that moves the gap by +4 and +4 meV, with a slope of +0.003 meV/K near 300 K. A second learned potential, PET-MAD, gives its own expansion, likewise of a structure that it relaxed, by which the gap in r²SCAN moves by +6 and +9 meV, with a slope of +0.018 meV/K. Such potentials' expansions are typically 10 to 20% off measurement, and they often err on which axis expands more.", "In all, the gap lies −244 meV from the static crystal's at 0 K, and −262 meV at 300 K. Near 300 K it changes by −0.166 meV/K: −0.169 by vibrations and +0.003 by expansion. With r²SCAN's static gap of 1.79 eV, that leaves 1.52 eV at 300 K.", "The phonons were calculated in one supercell, of 135 atoms and with one wave vector for its electrons, and interpolated to a mesh of 14×14×14, with a correction for longer polar waves. Halving that mesh moves the shifts at 0 and 300 K by 3 and 3 meV, and the slope by 0.00 meV/K."], "on_the_method": {"caveats": ["A second learned potential, PET-MAD, gives its own expansion, likewise of a structure that it relaxed, by which the gap in r²SCAN moves by +6 and +9 meV, with a slope of +0.018 meV/K. Such potentials' expansions are typically 10 to 20% off measurement, and they often err on which axis expands more."]}}, "run_times": {"this_calculation": ["Our DFT code, r²SCAN single point, 8 runs (15 atoms): from 4 s to 17 s (both of those: 7×7×7 k-mesh) on 4 vCPUs (Intel Xeon), summing to 67 s.", "Our DFT code, r²SCAN DFPT permittivity and Born charges with their ground state (15 atoms, 175 k-points, 288-point k-mesh for the field's response in a reduced basis): 4.2 min on 16 vCPUs (Intel Xeon).", "The learned potential PET-OMAD, relaxation, and quasi-harmonic phonons in supercells (15-atom unit cell): 2.7 min on 4 vCPUs (AMD EPYC).", "Our DFT code, r²SCAN single point with band energies, 9 runs (15 atoms, 80 k-points): from 4 s to 11 s (both of those: bands at 46 k-points) on 4 vCPUs (Intel Xeon), summing to 57 s.", "The learned potential PET-MAD, relaxation, and quasi-harmonic phonons in supercells (15-atom unit cell): 3.9 min on 4 vCPUs (AMD EPYC)."]}}